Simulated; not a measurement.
{"series": "added HF, on a rearranged form of hydroxylated β-Ga₂O₃(010), with terminal OH and bridging OH", "what_changes": "the coverage", "about": "These values are gathered from the members' own records, and the series may have further members that aren't given here. A pair of members is compared in the methods that have both. The methods disagree on it if two put it in opposite orders, each by more than any stated margin, and it's otherwise too close to tell if one is within that margin. Signs are counted likewise. A percentage is null where the mean size is within the margin. Agreement between methods doesn't show that they're right.", "quantities": [{"quantity": "the mean energy of HF(g) → HF(surface, split or whole), in eV", "methods_and_checks": ["r²SCAN+rVV10, on the lowest structures that a search on learned potentials and DFT's relaxations found. A mean or a change counts from the starting surface. RPBE, rev-vdW-DF2 and HSE06 are single points on the r²SCAN+rVV10 structures and lattice, and of those only rev-vdW-DF2 has dispersion. The cell keeps the untreated lattice, so a modified layer can be strained. Energies have no zero-point, thermal or spin–orbit terms, and none is a barrier. These values haven't been checked against measurements. The starting surface is a rearranged form, which a search with nothing added found below the surface as it was first made."], "members": [{"member": "0.7 per nm², or 1/2 for each (1×1) cell of the unreconstructed face", "note": "The added atoms lie on the surface, and break none of its back bonds. Still whole: 0 of the 1 HF.", "r²SCAN+rVV10": -1.34, "RPBE": -0.61, "rev-vdW-DF2": -1.12, "HSE06": -1.0}, {"member": "1.5 per nm², or 1 for each (1×1) cell of the unreconstructed face", "note": "The added atoms lie on the surface, and break none of its back bonds. Still whole: 0 of the 2 HF. Formed, and still on the surface: 1 H₂O.", "r²SCAN+rVV10": -1.3, "RPBE": -0.76, "rev-vdW-DF2": -1.11, "HSE06": -1.03}, {"member": "2.9 per nm², or 2 for each (1×1) cell of the unreconstructed face", "note": "Back bonds broken in the cell: 15 (5 of them to the starting surface's bridging OH, NHₓ or F). Added atoms that lie beneath a neighbour, other than H on N, O or a halogen: 0. Atoms other than H, N, O, S and halogens that lie over 1.2 Å from the starting places that they best match: 7 Ga (up to 1.9 Å). Still whole: 0 of the 4 HF. New bonds among the surface's own atoms: 7 Ga–O. These changes count from the rearranged start. Of the back bonds of the surface as it was first made it breaks fewer (none), so some may only undo that rearrangement. New bonds to the starting surface's terminal groups aren't counted, though those can take part. Formed, and still on the surface: 1 H₂O (1 bonded to an atom of the surface).", "r²SCAN+rVV10": -1.2, "RPBE": -0.73, "rev-vdW-DF2": -1.06, "HSE06": -0.93}, {"member": "4.4 per nm², or 3 for each (1×1) cell of the unreconstructed face", "note": "Back bonds broken in the cell: 15 (5 of them to the starting surface's bridging OH, NHₓ or F). Added atoms that lie beneath a neighbour, other than H on N, O or a halogen: 0. Atoms other than H, N, O, S and halogens that lie over 1.2 Å from the starting places that they best match: 7 Ga (up to 1.9 Å). Still whole: 0 of the 6 HF. New bonds among the surface's own atoms: 7 Ga–O. These changes count from the rearranged start. Of the back bonds of the surface as it was first made it breaks fewer (none), so some may only undo that rearrangement. New bonds to the starting surface's terminal groups aren't counted, though those can take part. Formed, and still on the surface: 3 H₂O (1 bonded to an atom of the surface).", "r²SCAN+rVV10": -1.22, "RPBE": -0.77, "rev-vdW-DF2": -1.08, "HSE06": -0.98}, {"member": "5.8 per nm², or 4 for each (1×1) cell of the unreconstructed face", "note": "Back bonds broken in the cell: 15 (5 of them to the starting surface's bridging OH, NHₓ or F). Added atoms that lie beneath a neighbour, other than H on N, O or a halogen: 0. Atoms other than H, N, O, S and halogens that lie over 1.2 Å from the starting places that they best match: 7 Ga (up to 1.9 Å). Still whole: 0 of the 8 HF. New bonds among the surface's own atoms: 7 Ga–O. These changes count from the rearranged start. Of the back bonds of the surface as it was first made it breaks fewer (none), so some may only undo that rearrangement. New bonds to the starting surface's terminal groups aren't counted, though those can take part. Formed, and still on the surface: 1 H₂O and 2 H₃O⁺.", "r²SCAN+rVV10": -1.2, "RPBE": -0.74, "rev-vdW-DF2": -1.07, "HSE06": -0.96}], "agreement": {"margin": 0.03, "all methods": {"on_each_member's_sign": {"agree": 5, "disagree": 0}, "on_each_pair's_order": {"agree": 0, "disagree": 4, "too_close_to_tell": 6}}, "RPBE against r²SCAN+rVV10": {"on_each_member's_sign": {"agree": 5, "disagree": 0}, "on_each_pair's_order": {"agree": 0, "disagree": 4, "too_close_to_tell": 6}, "mean_difference": 0.53, "mean_absolute_difference_as_percent_of_the_mean_size": 42.3, "mean_absolute_difference_in_changes_between_members_as_percent_of_their_mean_size": 168.4}, "rev-vdW-DF2 against r²SCAN+rVV10": {"on_each_member's_sign": {"agree": 5, "disagree": 0}, "on_each_pair's_order": {"agree": 5, "disagree": 0, "too_close_to_tell": 5}, "mean_difference": 0.164, "mean_absolute_difference_as_percent_of_the_mean_size": 13.1, "mean_absolute_difference_in_changes_between_members_as_percent_of_their_mean_size": 60.5}, "HSE06 against r²SCAN+rVV10": {"on_each_member's_sign": {"agree": 5, "disagree": 0}, "on_each_pair's_order": {"agree": 5, "disagree": 0, "too_close_to_tell": 5}, "mean_difference": 0.272, "mean_absolute_difference_as_percent_of_the_mean_size": 21.7, "mean_absolute_difference_in_changes_between_members_as_percent_of_their_mean_size": 60.5}}}, {"quantity": "the rise of the vacuum level over the slab's inside, in eV", "methods_and_checks": [{"for": ["0.7 per nm², or 1/2 for each (1×1) cell of the unreconstructed face", "1.5 per nm², or 1 for each (1×1) cell of the unreconstructed face"], "about": "r²SCAN+rVV10, on the lowest structures that a search on learned potentials and DFT's relaxations found. A mean or a change counts from the starting surface. RPBE, rev-vdW-DF2 and HSE06 are single points on the r²SCAN+rVV10 structures and lattice, and of those only rev-vdW-DF2 has dispersion. The cell keeps the untreated lattice, so a modified layer can be strained. Energies have no zero-point, thermal or spin–orbit terms, and none is a barrier. These values haven't been checked against measurements. The starting surface is a rearranged form, which a search with nothing added found below the surface as it was first made."}, {"for": ["2.9 per nm², or 2 for each (1×1) cell of the unreconstructed face", "4.4 per nm², or 3 for each (1×1) cell of the unreconstructed face", "5.8 per nm², or 4 for each (1×1) cell of the unreconstructed face"], "about": "r²SCAN+rVV10, on the lowest structures that a search on learned potentials and DFT's relaxations found. A mean or a change counts from the starting surface. RPBE, rev-vdW-DF2 and HSE06 are single points on the r²SCAN+rVV10 structures and lattice, and of those only rev-vdW-DF2 has dispersion. The cell keeps the untreated lattice, so a modified layer can be strained. Energies have no zero-point, thermal or spin–orbit terms, and none is a barrier. These values haven't been checked against measurements. The starting surface is a rearranged form, which a search with nothing added found below the surface as it was first made. A rebuilt layer's shift of levels depends on the structure that its search ended in, which all the methods share. In 76 such layers a second search moved it by a mean 22% (0.24 eV) in r²SCAN+rVV10, and by up to 2 eV, with a change of sign. It moved 78 plain overlayers' shifts by a mean 4%, and seven of those by 0.05 to 0.5 eV."}], "members": [{"member": "0.7 per nm², or 1/2 for each (1×1) cell of the unreconstructed face", "r²SCAN+rVV10": 0.17, "RPBE": 0.17, "rev-vdW-DF2": 0.16, "HSE06": 0.18}, {"member": "1.5 per nm², or 1 for each (1×1) cell of the unreconstructed face", "r²SCAN+rVV10": 0.44, "RPBE": 0.43, "rev-vdW-DF2": 0.41, "HSE06": 0.46}, {"member": "2.9 per nm², or 2 for each (1×1) cell of the unreconstructed face", "r²SCAN+rVV10": 0.68, "RPBE": 0.67, "rev-vdW-DF2": 0.64, "HSE06": 0.72}, {"member": "4.4 per nm², or 3 for each (1×1) cell of the unreconstructed face", "r²SCAN+rVV10": 0.74, "RPBE": 0.73, "rev-vdW-DF2": 0.71, "HSE06": 0.79}, {"member": "5.8 per nm², or 4 for each (1×1) cell of the unreconstructed face", "r²SCAN+rVV10": 1.21, "RPBE": 1.18, "rev-vdW-DF2": 1.17, "HSE06": 1.26}], "agreement": {"margin": 0.03, "all methods": {"on_each_member's_sign": {"agree": 5, "disagree": 0}, "on_each_pair's_order": {"agree": 10, "disagree": 0}}, "RPBE against r²SCAN+rVV10": {"on_each_member's_sign": {"agree": 5, "disagree": 0}, "on_each_pair's_order": {"agree": 10, "disagree": 0}, "mean_difference": -0.012, "mean_absolute_difference_as_percent_of_the_mean_size": 1.9, "mean_absolute_difference_in_changes_between_members_as_percent_of_their_mean_size": 2.5}, "rev-vdW-DF2 against r²SCAN+rVV10": {"on_each_member's_sign": {"agree": 5, "disagree": 0}, "on_each_pair's_order": {"agree": 10, "disagree": 0}, "mean_difference": -0.03, "mean_absolute_difference_as_percent_of_the_mean_size": 4.6, "mean_absolute_difference_in_changes_between_members_as_percent_of_their_mean_size": 2.9}, "HSE06 against r²SCAN+rVV10": {"on_each_member's_sign": {"agree": 5, "disagree": 0}, "on_each_pair's_order": {"agree": 10, "disagree": 0}, "mean_difference": 0.034, "mean_absolute_difference_as_percent_of_the_mean_size": 5.2, "mean_absolute_difference_in_changes_between_members_as_percent_of_their_mean_size": 4.6}}}, {"quantity": "the energy to take off H₂O(g), in eV", "methods_and_checks": ["r²SCAN+rVV10. Each value is one local removal from the lowest structure that a search found, with ligands from within 5 Å. What stays behind was only relaxed, so a value is an upper bound, and can jump by several eV between members with the atom that was within reach and how well its hole heals. All the methods share those structures, so their agreement doesn't make such a jump a trend in etching. None has been checked against a measurement. RPBE, rev-vdW-DF2 and HSE06 are single points on the r²SCAN+rVV10 structures and lattice, and of those only rev-vdW-DF2 has dispersion. The cell keeps the untreated lattice, so a modified layer can be strained. Energies have no zero-point, thermal or spin–orbit terms, and none is a barrier."], "members": [{"member": "0.7 per nm², or 1/2 for each (1×1) cell of the unreconstructed face", "note": "Bonds cut: 1 Ga–O and 2 O–H. It had 2 of its 2 ligands, but by the net change it left 1 of those behind, and took 1 from other atoms. With the rest in its lowest known form it would be 0.87 eV in r²SCAN+rVV10.", "r²SCAN+rVV10": 1.37, "RPBE": 0.37, "rev-vdW-DF2": 1.15, "HSE06": 0.92}, {"member": "1.5 per nm², or 1 for each (1×1) cell of the unreconstructed face", "note": "Bonds cut: none. It had 2 of its 2 ligands already.", "r²SCAN+rVV10": 0.99, "RPBE": 0.47, "rev-vdW-DF2": 0.91, "HSE06": 0.74}, {"member": "2.9 per nm², or 2 for each (1×1) cell of the unreconstructed face", "note": "Bonds cut: 1 Ga–O. It had 2 of its 2 ligands already.", "r²SCAN+rVV10": 1.07, "RPBE": 0.28, "rev-vdW-DF2": 0.86, "HSE06": 0.68}, {"member": "4.4 per nm², or 3 for each (1×1) cell of the unreconstructed face", "note": "Bonds cut: none. It had 2 of its 2 ligands already.", "r²SCAN+rVV10": 0.96, "RPBE": 0.57, "rev-vdW-DF2": 0.89, "HSE06": 0.76}, {"member": "5.8 per nm², or 4 for each (1×1) cell of the unreconstructed face", "note": "Bonds cut: none. It had 2 of its 2 ligands already.", "r²SCAN+rVV10": 0.99, "RPBE": 0.52, "rev-vdW-DF2": 0.89, "HSE06": 0.76}], "agreement": {"margin": 0.03, "all methods": {"on_each_member's_sign": {"agree": 5, "disagree": 0}, "on_each_pair's_order": {"agree": 1, "disagree": 6, "too_close_to_tell": 3}}, "RPBE against r²SCAN+rVV10": {"on_each_member's_sign": {"agree": 5, "disagree": 0}, "on_each_pair's_order": {"agree": 1, "disagree": 6, "too_close_to_tell": 3}, "mean_difference": -0.634, "mean_absolute_difference_as_percent_of_the_mean_size": 58.9, "mean_absolute_difference_in_changes_between_members_as_percent_of_their_mean_size": 171.1}, "rev-vdW-DF2 against r²SCAN+rVV10": {"on_each_member's_sign": {"agree": 5, "disagree": 0}, "on_each_pair's_order": {"agree": 4, "disagree": 1, "too_close_to_tell": 5}, "mean_difference": -0.136, "mean_absolute_difference_as_percent_of_the_mean_size": 12.6, "mean_absolute_difference_in_changes_between_members_as_percent_of_their_mean_size": 47.8}, "HSE06 against r²SCAN+rVV10": {"on_each_member's_sign": {"agree": 5, "disagree": 0}, "on_each_pair's_order": {"agree": 4, "disagree": 3, "too_close_to_tell": 3}, "mean_difference": -0.304, "mean_absolute_difference_as_percent_of_the_mean_size": 28.3, "mean_absolute_difference_in_changes_between_members_as_percent_of_their_mean_size": 73.3}}}, {"quantity": "the energy to take off GaF₃(g), in eV", "methods_and_checks": ["r²SCAN+rVV10. Each value is one local removal from the lowest structure that a search found, with ligands from within 5 Å. What stays behind was only relaxed, so a value is an upper bound, and can jump by several eV between members with the atom that was within reach and how well its hole heals. All the methods share those structures, so their agreement doesn't make such a jump a trend in etching. None has been checked against a measurement. RPBE, rev-vdW-DF2 and HSE06 are single points on the r²SCAN+rVV10 structures and lattice, and of those only rev-vdW-DF2 has dispersion. The cell keeps the untreated lattice, so a modified layer can be strained. Energies have no zero-point, thermal or spin–orbit terms, and none is a barrier."], "members": [{"member": "2.9 per nm², or 2 for each (1×1) cell of the unreconstructed face", "note": "Bonds cut: 5 Ga–O and 2 Ga–F. It had 1 of its 3 ligands, and took 2 from other atoms.", "r²SCAN+rVV10": 5.68, "RPBE": 3.11, "rev-vdW-DF2": 4.66, "HSE06": 4.6}, {"member": "4.4 per nm², or 3 for each (1×1) cell of the unreconstructed face", "note": "Bonds cut: 5 Ga–O and 2 Ga–F. It had 1 of its 3 ligands, and took 2 from other atoms.", "r²SCAN+rVV10": 5.96, "RPBE": 3.07, "rev-vdW-DF2": 5.03, "HSE06": 4.65}, {"member": "5.8 per nm², or 4 for each (1×1) cell of the unreconstructed face", "note": "Bonds cut: 4 Ga–O and 1 Ga–F. It had 2 of its 3 ligands, and took 1 from other atoms.", "r²SCAN+rVV10": 5.02, "RPBE": 2.55, "rev-vdW-DF2": 4.2, "HSE06": 3.92}], "agreement": {"margin": 0.03, "all methods": {"on_each_member's_sign": {"agree": 3, "disagree": 0}, "on_each_pair's_order": {"agree": 2, "disagree": 1}}, "RPBE against r²SCAN+rVV10": {"on_each_member's_sign": {"agree": 3, "disagree": 0}, "on_each_pair's_order": {"agree": 2, "disagree": 1}, "mean_difference": -2.64, "mean_absolute_difference_as_percent_of_the_mean_size": 47.6, "mean_absolute_difference_in_changes_between_members_as_percent_of_their_mean_size": 44.7}, "rev-vdW-DF2 against r²SCAN+rVV10": {"on_each_member's_sign": {"agree": 3, "disagree": 0}, "on_each_pair's_order": {"agree": 3, "disagree": 0}, "mean_difference": -0.923, "mean_absolute_difference_as_percent_of_the_mean_size": 16.6, "mean_absolute_difference_in_changes_between_members_as_percent_of_their_mean_size": 21.3}, "HSE06 against r²SCAN+rVV10": {"on_each_member's_sign": {"agree": 3, "disagree": 0}, "on_each_pair's_order": {"agree": 3, "disagree": 0}, "mean_difference": -1.16, "mean_absolute_difference_as_percent_of_the_mean_size": 20.9, "mean_absolute_difference_in_changes_between_members_as_percent_of_their_mean_size": 24.5}}}]}